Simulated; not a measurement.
{"property": "binding of a point defect to a dislocation", "host": "Si", "host_structure": "diamond-cubic", "dislocation": "perfect 60° dislocation", "burgers_vector": "1/2⟨110⟩, 3.85 Å long", "line": "⟨110⟩", "glide_plane": "{111}", "form": "glide set, with a 5/7 ring and its core atoms paired along the line (rings as seen along the line)", "defect": "interstitial Cr", "series": ["Interstitials at the perfect 60° dislocation (glide set) in Si, by defect", "Interstitial Cr at the dislocations of Si, by dislocation", "Interstitial Cr at the perfect 60° dislocation (glide set) in diamond-cubic elements, by host"], "definition": "The defect's energy in the perfect crystal less that at its best place found at the core, each over the same cell without it, so that a positive value means attraction. The defect is defined by the atoms added and removed, and may take any shape. The main value has the Fermi level at the middle of each method's own gap, and on each side the charge that HSE06 makes stable there, among those found. The cores' own bands keep their filling.", "cell": "A periodic cell of 576 atoms, 15.4 Å long along the line, has two straight dislocations of opposite sign. Each lies 18 Å from the nearest other, and the cell was strained to cancel its mean stress, except along the line. They were begun undissociated, and the cell is too small for widely split partials. One dislocation takes the defect.", "method": "Plane-wave PAW DFT in our DFT code, at 0 K, with no vibrations or spin–orbit coupling. Every run has a cutoff of 330 eV (the middle of its fade, and below the program's default for many elements) and Gaussian smearing of 0.01 eV. r²SCAN relaxed the structures, at its own lattice. The values in HSE06 and a dielectric-dependent r²SCAN hybrid (8.5% exact exchange, which is 1/ε∞ in r²SCAN) are single points on those. Each supercell's energy follows our DFT code's search for lower electronic states, magnetic ones included. The reference is a perfect supercell of 576 atoms with the same length along the line. Forces are under 0.02 eV/Å, at the k-point (¼, ¼, ¼). Charged cells have Kumagai and Oba's correction, with r²SCAN's static permittivity (a mean of 11.7), and the two cells are aligned by the potential at the atoms farthest from the cores. A charge counts only where our own test finds its carriers bound to the defect, and not spread through the cell or along a core. A carrier that only a hybrid's own relaxation would trap is missed.", "search": "At the core the learned potential PET-OMat made 96 relaxations, from unlike hollows and other places and from random leaps. At each charge of the main search another learned potential relaxed 76 starts. In 32 more in all, the interstitial had changed places with a near atom. DFT relaxed 8 structures: the lowest of those, and at other charges its own lowest. The perfect crystal was searched likewise, with 3 in DFT.", "known_errors": "This kind of calculation missed its small check against measurements. In Si, r²SCAN binds neutral O 44% and neutral B 90% more strongly than measured, and neutral Au 53% more weakly, though measurements average over sites. A weaker check of sites, mostly against images of nitride alloys, passed with 9 of 10: in eight cases in GaN, AlN and diamond (four from one experiment) r²SCAN puts the solute on the observed side of the core, as its size alone would, and in GaN it picks the dislocation that gathers more Al, but not the one that gathers more Mg. Binding energies in other hosts, and the charge levels, are unchecked. In 15 repeats, a cell with 1.8 times the atoms changed r²SCAN's binding by 0.025 eV (3%) on average, and by up to 0.08 eV (20%) for a charged dopant in GaAs. In 5, a longer line changed it by 0.016 eV (1%) on average. In 29 random cases, two searches from different seeds, one twice as wide and neither with exchanges of atoms, gave main values within 0.05 eV in 25. For a vacancy and an interstitial in SiC they differed by 0.6 and 0.7 eV (19 and 66%). In 6 cases the energy at some charge differed by over 0.1 eV, so the other charges and the levels are less sure. On 67 bindings in 14 semiconductors, r²SCAN in VASP differed by 0.024 eV (2%) on average, and at most by 0.18 eV (43%), for Cu in InP. That leaves out five in which VASP ended in another spin state, and those in which it gave no value. In 58 tests of r²SCAN, PBEsol and RPBE on small cells, these settings gave forces within 0.5% of those at 600 eV with the default cores.", "doubts": ["Some of these results are doubtful; see the notes after them."], "charge": {"at_the_core": 1, "in_the_perfect_crystal": 1}, "binding_energy_eV": {"r²SCAN": 0.52, "HSE06": 0.66, "dielectric-dependent r²SCAN hybrid": 0.59}, "agreement": "All find attraction. They span 0.14 eV, or 24% of their mean size.", "by_charge": {"+1": {"r²SCAN at the core": "9 Si at 2.66–3.32 Å, 5.0 μB", "r²SCAN in the perfect crystal": "10 Si at 2.47–2.75 Å, 5.0 μB", "binding_eV": {"r²SCAN": 0.52, "HSE06": 0.66}}, "0": {"r²SCAN at the core": "leaves electrons in a band", "r²SCAN in the perfect crystal": "10 Si at 2.46–2.75 Å, 4.0 μB"}, "−1": {"r²SCAN at the core": "not calculated", "r²SCAN in the perfect crystal": "leaves electrons in a band"}}, "charge_levels": {"about": "Transitions between the charges that count, in eV above the perfect crystal's valence edge, so with no shallow, hydrogen-like ones. HSE06 has only the charges that r²SCAN makes stable in or near its gap, at the core or in the crystal. The core's are given only within the window in which the clean core stays neutral, as judged by the clean array's bands and by opening a bond to trap two carriers.", "r²SCAN": {"crystal's_gap": 0.77, "in_the_perfect_crystal": {"+1/0": 0.71}, "window": [0.21, 0.34], "at_the_core": "none found", "binding_eV_with_the_Fermi_level_at_the_window's_ends": [0.52, 0.52]}, "HSE06": {"crystal's_gap": 1.15, "in_the_perfect_crystal": "none found", "window": [0.23, 0.73], "at_the_core": "none found", "binding_eV_with_the_Fermi_level_at_the_window's_ends": [0.66, 0.66]}}, "by_place": {"about": "r²SCAN's binding at each unlike place that it relaxed, with the charge +1 there and in the perfect crystal.", "columns": ["x from the core's middle (Å)", "y", "the clean site's volume (% over the crystal's)", "nearest atoms", "binding (eV)"], "rows": [[-0.9, 0.5, 2.4, "9 Si at 2.66–3.32 Å", 0.52], [0.1, -1.4, 7.6, "7 Si at 2.61–2.79 Å", 0.45], [0.4, -2.0, 6.7, "9 Si at 2.59–3.12 Å", 0.45]]}, "structures_in_r²SCAN": {"about": "Of the main states. Atoms are given in Å from the guest, with z along the line, and at the core y normal to {111}. The crystal's nearest neighbours are 2.36 Å apart. An interstitial's clean site is the six nearest atoms of the clean cell. A Löwdin charge depends on its basis, and suits only a comparison of the two places.", "clean_core": {"period_ang": 7.7, "in_7.70_ang_of_line": {"rings_of_3_4_5_or_7_atoms": {"5": 5, "7": 6}, "atoms_without_their_four_usual_neighbours": {}}, "shortest_and_longest_bonds_ang": {"Si–Si": [2.28, 2.54]}, "least_and_greatest_bond_angle_deg": [91, 138]}, "at_the_core": {"ang_from_the_core's_middle": 1.1, "side": "the extra half-plane's (compressed)", "clean_site's_Voronoi_volume_percent_over_the_crystal's": 2.4, "electron's_potential_energy_at_the_clean_site_over_the_far_atoms'_eV": 0.02, "nearest_atoms": "9 Si at 2.66–3.32 Å", "host_atoms_that_moved_over_0.3_bonds": 0, "Lowdin_charge_e": 0.79, "moment_added_to_the_cell_muB": 5.0, "guest's_Hirshfeld_moment_muB": 4.02, "charge_correction_eV": 0.06, "atoms": ["Cr 0.00 0.00 0.00", "Si 0.04 2.12 1.60", "Si 0.34 0.04 -2.64", "Si -2.64 -0.38 -0.05", "Si -1.44 -1.24 1.97", "Si 0.42 -0.01 2.72", "Si -1.53 -1.20 -1.98", "Si 2.45 -0.15 -1.39", "Si -1.06 2.85 -0.37", "Si -0.06 2.29 -2.40", "Si 3.38 -1.20 0.53", "Si 2.70 -0.22 2.54", "Si -3.16 1.94 -0.31", "Si 2.12 2.92 1.06", "Si 3.06 2.07 -0.94", "Si -0.91 -3.51 -1.71", "Si 0.39 -4.20 0.27"]}, "in_the_perfect_crystal": {"nearest_atoms": "10 Si at 2.47–2.75 Å", "host_atoms_that_moved_over_0.3_bonds": 0, "Lowdin_charge_e": 0.72, "moment_added_to_the_cell_muB": 5.0, "guest's_Hirshfeld_moment_muB": 3.52, "charge_correction_eV": 0.07, "atoms": ["Cr 0.00 0.00 0.00", "Si -1.17 0.82 2.02", "Si -1.16 0.82 -2.02", "Si 0.00 -2.47 0.00", "Si 2.33 0.82 0.00", "Si -1.12 -1.59 1.94", "Si 1.12 1.59 1.94", "Si -2.24 1.59 0.00", "Si 2.24 -1.59 0.00", "Si -1.12 -1.59 -1.94", "Si 1.12 1.59 -1.94"]}}, "notes_on_the_results": {"doubts": ["In r²SCAN the clean cell would itself take up charge at that Fermi level, so the neutral line isn't the true reference there."]}, "run_times": ["r²SCAN relaxation of the host alone in the dipole's cell, with a search for lower electronic states, in our DFT code (576 atoms): 521 s on 32 vCPUs (Intel Xeon).", "a search of a defect's sites and shapes, with the learned potential PET-OMat, 2 runs (576 atoms): 224 to 382 s each on 16 vCPUs (AMD EPYC).", "r²SCAN relaxation of the defect in the dipole's cell, with a search for lower electronic states, in our DFT code, 8 runs (577 atoms): 996 to 2,109 s each on 32 vCPUs (AMD EPYC, Intel Xeon).", "relaxations with a learned potential, and not DFT, 10 runs (577 atoms): 5 to 18 s each on one shared H100.", "HSE06 single point of the defect in the dipole's cell, with a search for lower electronic states, in our DFT code (577 atoms): 68 s on one H200.", "HSE06 single point of the host alone in the dipole's cell, with a search for lower electronic states, in our DFT code (576 atoms): 46 s on one H200.", "r²SCAN relaxation of carriers that the clean core traps, in the dipole's cell, with a search for lower electronic states, in our DFT code, 2 runs (576 atoms): 480 to 506 s each on 32 vCPUs (AMD EPYC).", "dielectric-dependent r²SCAN hybrid single point of the defect in the dipole's cell, with a search for lower electronic states, in our DFT code (577 atoms): 185 s on one H200.", "dielectric-dependent r²SCAN hybrid single point of the host alone in the dipole's cell, with a search for lower electronic states, in our DFT code (576 atoms): 60 s on one H200.", "r²SCAN relaxation of the host alone in the perfect supercell, with a search for lower electronic states, in our DFT code (576 atoms): 321 s on 32 vCPUs (AMD EPYC).", "r²SCAN relaxation of the defect in the perfect supercell, with a search for lower electronic states, in our DFT code, 3 runs (577 atoms): 1,171 to 1,380 s each on 32 vCPUs (AMD EPYC).", "HSE06 single point of the defect in the perfect supercell, with a search for lower electronic states, in our DFT code (577 atoms): 104 s on one H200.", "HSE06 single point of the host alone in the perfect supercell, with a search for lower electronic states, in our DFT code (576 atoms): 47 s on one H100.", "HSE06 single point of the defect in the perfect supercell, with a search for lower electronic states, in our DFT code (577 atoms): 140 s on one H100.", "dielectric-dependent r²SCAN hybrid single point of the defect in the perfect supercell, with a search for lower electronic states, in our DFT code (577 atoms): 132 s on one H100.", "dielectric-dependent r²SCAN hybrid single point of the host alone in the perfect supercell, with a search for lower electronic states, in our DFT code (576 atoms): 56 s on one H200."]}